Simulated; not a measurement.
{"formula": "Ba2Zn2(PO4)2(TeO3)", "space_group": "P2_1/c", "property": "dielectric response", "method": {"name": "r²SCAN perturbation theory, at 0 K", "program": "dft", "known_error": "In our tests against measurements, in r²SCAN, electronic permittivities of main-group and closed-shell compounds were typically 4% too high (65 crystals), and static ones under 20 were 4% off (85, mostly measured at room temperature)."}, "notes": ["The indices and the reflectance, at normal incidence, hold well below the gap and above the vibrations, and the polarisability is by Clausius and Mossotti's relation. A single permittivity is a mean over directions, and the single index and the reflectance follow from the mean electronic permittivity. The principal indices are listed lowest first, and the birefringence is their spread.", "Tensors have x along a and y in the plane of a and b, and a Born tensor is that of the atom at its site's listed position, with a row for each direction of the field. An element's sites are numbered in the structure's order.", "The listed frequencies are harmonic, at Γ and transverse, with each degenerate set given once. Stability away from Γ wasn't calculated.", "The values leave out spin–orbit coupling.", "The remaining notes are on the crystal's structure and ground state.", "The gap in r²SCAN is typically 20 to 30% too narrow, by our tests."], "values": {"static_permittivity": 9.51, "electronic_permittivity": 3.06, "ionic_permittivity": 6.45, "refractive_index": 1.75, "principal_refractive_indices": [1.727, 1.759, 1.764], "birefringence": 0.038, "reflectance_below_the_gap": 0.074, "electronic_polarisability_Å3_per_formula_unit": 26.0, "static_permittivity_tensor": [[8.52, 0, -0.46], [0, 10.5, 0], [-0.46, 0, 9.53]], "electronic_permittivity_tensor": [[3.02, 0, -0.05], [0, 3.11, 0], [-0.05, 0, 3.05]], "born_charges_e": [{"site": "Ba1", "mean": 2.76, "tensor": [[2.65, 0.13, -0.06], [0.06, 2.93, 0.04], [-0.1, 0.01, 2.7]]}, {"site": "Ba2", "mean": 2.79, "tensor": [[2.89, 0.05, -0.07], [0.13, 2.59, -0.01], [-0.11, 0.1, 2.9]]}, {"site": "Zn1", "mean": 2.11, "tensor": [[2.36, 0.07, -0.08], [-0.1, 1.88, -0.14], [-0.2, -0.06, 2.1]]}, {"site": "Zn2", "mean": 2.17, "tensor": [[2.01, 0.02, -0.02], [-0.06, 2.39, 0.39], [-0.1, 0, 2.12]]}, {"site": "P1", "mean": 3.34, "tensor": [[3.26, 0.17, 0.17], [0.14, 3.24, -0.08], [-0.05, -0.17, 3.51]]}, {"site": "P2", "mean": 3.47, "tensor": [[3.39, 0.12, -0.06], [-0.25, 3.65, -0.06], [0.16, -0.21, 3.36]]}, {"site": "Te", "mean": 2.95, "tensor": [[2.4, 0.1, -0.42], [0.07, 3.5, 0.38], [-0.21, 0.37, 2.94]]}, {"site": "O1", "mean": -1.87, "tensor": [[-2.06, -0.58, -0.24], [-0.53, -2.12, 0.04], [-0.18, 0.14, -1.43]]}, {"site": "O2", "mean": -1.78, "tensor": [[-1.81, 0.27, -0.15], [0.3, -1.89, 0.18], [-0.15, 0.18, -1.65]]}, {"site": "O3", "mean": -1.5, "tensor": [[-1.3, 0.04, -0.02], [0.42, -1.95, 0.65], [-0.18, 0.47, -1.24]]}, {"site": "O4", "mean": -1.88, "tensor": [[-1.86, -0.62, 0.11], [-0.58, -2.24, 0.07], [0.22, 0.14, -1.53]]}, {"site": "O5", "mean": -1.83, "tensor": [[-1.43, -0.02, 0.12], [-0.23, -2.5, -0.53], [-0.04, -0.6, -1.55]]}, {"site": "O6", "mean": -1.67, "tensor": [[-1.96, -0.17, 0.42], [-0.27, -1.23, 0.37], [0.85, 0.53, -1.83]]}, {"site": "O7", "mean": -1.77, "tensor": [[-1.21, -0.21, -0.09], [0.25, -2.23, 0.67], [-0.34, 0.66, -1.86]]}, {"site": "O8", "mean": -1.8, "tensor": [[-1.23, -0.04, 0.04], [-0.03, -1.53, 0.21], [0.06, 0.18, -2.65]]}, {"site": "O9", "mean": -1.8, "tensor": [[-2.24, 0.05, 0.58], [0.01, -1.38, 0.12], [0.66, 0.06, -1.79]]}, {"site": "O10", "mean": -1.83, "tensor": [[-1.63, 0.05, -0.53], [0, -1.42, -0.09], [-0.52, -0.11, -2.45]]}, {"site": "O11", "mean": -1.86, "tensor": [[-2.24, 0.33, 0.32], [0.36, -1.68, 0.1], [0.26, 0.14, -1.65]]}], "infrared_active_frequencies_cm-1": [40, 51, 52, 57, 65, 65, 70, 74, 77, 81, 86, 87, 93, 94, 98, 104, 107, 108, 114, 117, 119, 120, 124, 125, 133, 135, 144, 145, 147, 151, 152, 154, 161, 164, 165, 168, 172, 173, 178, 183, 186, 200, 207, 213, 218, 226, 241, 243, 246, 261, 268, 279, 282, 289, 291, 304, 304, 361, 366, 411, 411, 421, 422, 434, 435, 450, 453, 468, 469, 534, 538, 538, 547, 552, 555, 561, 567, 591, 598, 600, 601, 602, 607, 679, 682, 713, 727, 798, 801, 943, 946, 950, 950, 969, 990, 1000, 1010, 1015, 1026, 1045, 1045, 1060, 1067, 1075, 1091], "permittivity_that_each_adds": [0.05, 0.09, 0.06, 0.05, 0.14, 0.28, 0.13, 0.02, 0.01, 0.12, 0.03, 0.02, 0.03, 0.07, 0.22, 0.06, 0.16, 0.01, 0.04, 0.29, 0.01, 0.07, 0.03, 0.49, 0.16, 0.46, 0.14, 0.08, 0.0, 0.01, 0.61, 0.02, 0.26, 0.02, 0.0, 0.01, 0.19, 0.05, 0.01, 0.05, 0.1, 0.17, 0.18, 0.18, 0.0, 0.02, 0.04, 0.03, 0.04, 0.03, 0.0, 0.07, 0.01, 0.04, 0.04, 0.02, 0.02, 0.04, 0.05, 0.01, 0.01, 0.0, 0.01, 0.0, 0.01, 0.0, 0.0, 0.0, 0.04, 0.06, 0.03, 0.02, 0.03, 0.02, 0.0, 0.0, 0.01, 0.03, 0.0, 0.03, 0.0, 0.02, 0.0, 0.07, 0.0, 0.05, 0.01, 0.01, 0.01, 0.01, 0.0, 0.0, 0.0, 0.07, 0.03, 0.03, 0.01, 0.05, 0.0, 0.02, 0.02, 0.06, 0.0, 0.02, 0.0], "other_optical_frequencies_cm-1": [37, 44, 50, 52, 59, 62, 67, 72, 76, 77, 78, 81, 84, 89, 94, 94, 99, 100, 100, 103, 105, 108, 113, 117, 120, 125, 129, 132, 134, 136, 137, 141, 146, 149, 153, 156, 161, 161, 168, 175, 176, 179, 182, 188, 189, 201, 213, 226, 230, 231, 246, 250, 258, 268, 284, 292, 301, 306, 319, 321, 366, 367, 412, 414, 418, 424, 428, 437, 448, 450, 472, 473, 534, 536, 540, 542, 552, 556, 568, 568, 591, 595, 601, 608, 608, 611, 661, 661, 702, 703, 799, 801, 943, 945, 949, 952, 975, 980, 995, 1015, 1029, 1035, 1039, 1058, 1063, 1070, 1083, 1099], "highest_polar_longitudinal_frequency_cm-1": 1115}, "structure": {"cell": {"a": 7.031, "b": 16.15, "c": 9.805, "beta": 106.03}, "sites": [["Ba", "4e", 0.2231, 0.2398, 0.3865], ["Ba", "4e", 0.241, 0.5943, 0.9637], ["Zn", "4e", 0.0689, 0.5438, 0.3002], ["Zn", "4e", 0.3173, 0.6441, 0.5809], ["P", "4e", 0.274, 0.1013, 0.6641], ["P", "4e", 0.2956, 0.7139, 0.2733], ["Te", "4e", 0.3329, 0.0556, 0.1125], ["O", "4e", 0.1195, 0.6529, 0.2248], ["O", "4e", 0.1272, 0.1738, 0.626], ["O", "4e", 0.1436, 0.1321, 0.0326], ["O", "4e", 0.1516, 0.0197, 0.6557], ["O", "4e", 0.2125, 0.6995, 0.7175], ["O", "4e", 0.2123, 0.0189, 0.2514], ["O", "4e", 0.2396, 0.5379, 0.4895], ["O", "4e", 0.3674, 0.7193, 0.4368], ["O", "4e", 0.3951, 0.0944, 0.5572], ["O", "4e", 0.4051, 0.1124, 0.8186], ["O", "4e", 0.4609, 0.6872, 0.2094]], "relaxed_in": "r²SCAN", "starting_structure": "a measured one from the Crystallography Open Database"}, "ground_state": {"method": "r²SCAN", "program": "dft", "energy_above_hull_meV_per_atom": 0, "magnetic_order": "none"}, "notes_on_the_results": {"notes": ["Of the 6.45 that the ions add to the mean permittivity, 0.61 comes from the vibration at 152 cm⁻¹ (kinetic energy 70% O and 10% P). The lowest vibration that adds 0.1 or more is at 65 cm⁻¹ (48% Ba, 21% Te, 17% O and 13% Zn), and adds 0.14. The polar vibrations' mean frequency, weighted by what each adds and taken over inverse squares, is 118 cm⁻¹. That leaves out those under 51 cm⁻¹, which together add only 0.05.", "The lowest optical vibration's kinetic energy is 45% Ba, 22% O and 16% Zn, and the highest one's 57% O and 43% P.", "The structure's symmetry forbids piezoelectricity."]}, "run_times": {"this_property": ["r²SCAN DFPT Γ-point phonons, permittivity and Born charges with their ground state (72 atoms, 12 k-points, further k-points of its own for the field's response): 16 min on 16 vCPUs (Intel Xeon)."]}}